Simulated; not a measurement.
{"material": "CaAuSn", "space_group": "Imm2 (44)", "method": "Plane-wave PAW DFT in our DFT code, on a perfect, fully ordered crystal, which may really be disordered, or stable only at another pressure or temperature. The main method, r²SCAN, relaxed it at 0 K within its space group, and searched its primitive cell for a lower electronic or magnetic state. Its Fermi surface is in r²SCAN, PBEsol, LAK (the meta-GGA of Lebeda, Aschebrock and Kümmel), HSE06 and r²SCAN with spin–orbit coupling, all from that structure and any moments, with no further search. Spin–orbit coupling is left out unless it's named. The interpolated bands were cut into sheets at a row of energies, for a thermal mean at 295 K, and Chambers's formula was summed over the electrons' semiclassical orbits on them, without magnetic breakdown. Except in any section on phonons, the scattering isn't calculated. Every state is assumed to have either the same mean free path λ or the same relaxation time, whose size then cancels from the weak-field Hall coefficient.", "definitions": "The Hall tensor R is that of E = (R B) × J, and is negative for electrons. Its mean is a third of its trace. The Hall density is 1/|eR|, from that mean, and counts the carriers only for a single round pocket. ρλ is the resistivity times an equal path, and its mean is that of the mean conductivity. The Hall mobility is the size of the mean R over the mean resistivity, so in an anisotropic metal it mixes directions. It's left out where the anisotropy is extreme, or puts it above the mobility for every choice of axes. The ballistic conductance is per area of the named plane. x lies along a, y in the plane of a and b, and z at right angles to both.", "tests": "Our tests, as shares of a Hall tensor's largest component (or of 0.5e-10 m³/C, if that is more), for assumed scattering: in the main method, finer meshes and sheets moved about 4,000 metals' tensors at 0 K by a median 0.3%, about one in 100 by over 10%, and the worst by 56%. Our own sum over the triangles stands in for the orbits where the usual sheets failed, where ρλ differs over tenfold between directions, or where the tensors at 0 and 295 K lie very far apart. In PBEsol, VASP with BoltzTraP2 repeated 131 cells of up to 8 atoms within a median 2.5% for equal paths and 5% for equal times, though a tenth were over about 20% off, and the worst 73%. The finer settings moved the mean transverse magnetoresistance at 100 T nm by a median 0.3% of itself and up to 20%, where it's over 0.001%. HSE06's k-mesh is twice as coarse as the others', and neither it nor the phonons' meshes were tested.", "lab_check": "Our Hall coefficients missed their lab check, which was fixed beforehand for equal paths. In 15 nonmagnetic compounds at room temperature, two of them silicides and none an aluminide, the main method's differed from the measured ones by a median 59%, with one sign wrong, and 5 of 14 elements' signs were wrong too. For equal times the compounds' differed by 57%, with no sign wrong. With the phonons' own scattering they differed by 39%, with no sign wrong, in the 14 that gave a value. Most of the measurements are of films or were read off figures, and three doubtful ones were left out. Other studies of three of our worst misses, which we looked for only afterwards, differ from those used by up to tenfold and lie nearer to ours, so these figures may overstate our errors up to twofold.", "doubts": ["Some of these results are doubtful; see the notes after them."], "with_the_phonons'_scattering": "Its phonons weren't calculated, so its stability is unchecked too.", "Hall_coefficient_at_295_K_for_assumed_scattering_1e-10_m3_C": {"r²SCAN": {"equal_mean_free_paths": {"field along a": -5.54, "field along b": 16.0, "field along c": -9.0, "mean": 0.483}, "equal_relaxation_times": {"field along a": 3.34, "field along b": 32.4, "field along c": 1.98, "mean": 12.6}}, "PBEsol": {"equal_mean_free_paths": {"field along a": -4.85, "field along b": 14.3, "field along c": -6.63, "mean": 0.958}, "equal_relaxation_times": {"field along a": 2.57, "field along b": 26.9, "field along c": 1.64, "mean": 10.4}}, "LAK": {"equal_mean_free_paths": {"field along a": -4.78, "field along b": 15.7, "field along c": -11.8, "mean": -0.295}, "equal_relaxation_times": {"field along a": 4.1, "field along b": 36.3, "field along c": 2.05, "mean": 14.2}}, "HSE06": {"equal_mean_free_paths": {"field along a": -5.85, "field along b": 16.8, "field along c": -8.55, "mean": 0.807}, "equal_relaxation_times": {"field along a": 3.37, "field along b": 32.4, "field along c": 1.88, "mean": 12.5}}, "r²SCAN with spin–orbit coupling": {"equal_mean_free_paths": {"field along a": -5.56, "field along b": 17.1, "field along c": -9.39, "mean": 0.729}, "equal_relaxation_times": {"field along a": 3.38, "field along b": 32.1, "field along c": 1.98, "mean": 12.5}}}, "its_mean_for_equal_paths": {"sign": "The methods disagree on its sign.", "range_across_methods_1e-10_m3_C": 1.25, "as_percent_of_their_mean_size": 190.0, "equal_times_give_the_opposite_sign_in": ["LAK"]}, "by_band_in_r²SCAN_for_equal_paths": {"about": "The bands near the Fermi level, upwards in energy, but for those with next to no part. Two that a screw axis sticks together on a face of the zone count as one.", "bands": [{"percent_of_the_conductivity": 11.0, "part_of_the_mean_Hall_coefficient_1e-10_m3_C": 3.15}, {"percent_of_the_conductivity": 28.3, "part_of_the_mean_Hall_coefficient_1e-10_m3_C": 4.75}, {"percent_of_the_conductivity": 60.6, "part_of_the_mean_Hall_coefficient_1e-10_m3_C": -7.42}]}, "magnetoresistance": {"about": "The rise of the resistivity in a field, in % and to no finer than 0.001, for equal paths. It depends only on the field times the path. A mean is over fields and currents along x, y and z. These values have no lab check.", "transverse_mean": {"r²SCAN": {"100 T nm": 1.1, "1000 T nm": 33.0}, "PBEsol": {"100 T nm": 1.2, "1000 T nm": 31.0}, "LAK": {"100 T nm": 1.1, "1000 T nm": 37.0}, "HSE06": {"100 T nm": 0.94, "1000 T nm": 31.0}, "r²SCAN with spin–orbit coupling": {"100 T nm": 1.3, "1000 T nm": 34.0}}, "longitudinal_mean": {"r²SCAN": {"100 T nm": 0.32, "1000 T nm": 6.0}, "PBEsol": {"100 T nm": 0.39, "1000 T nm": 6.5}, "LAK": {"100 T nm": 0.3, "1000 T nm": 6.2}, "HSE06": {"100 T nm": 0.25, "1000 T nm": 5.2}, "r²SCAN with spin–orbit coupling": {"100 T nm": 0.34, "1000 T nm": 6.3}}, "in_r²SCAN_at_100_T_nm": {"field along x": {"current along x": 0.36, "current along y": 1.1, "current along z": 1.1}, "field along y": {"current along x": 0.52, "current along y": 0.13, "current along z": 0.74}, "field along z": {"current along x": 1.5, "current along y": 1.8, "current along z": 0.46}}}, "Fermi_surface": {"r²SCAN": {"rho_lambda_1e-16_ohm_m2": {"along a": 32.7, "along b": 17.4, "along c": 38.6, "mean": 26.3}, "mean_speed_1e5_m_s": 6.48, "ballistic_conductance_1e15_S_m2": {"(001)": 0.212, "(100)": 0.247, "(010)": 0.358, "(110)": 0.294, "(101)": 0.235, "(011)": 0.32, "(111)": 0.282}}, "PBEsol": {"rho_lambda_1e-16_ohm_m2": {"along a": 31.0, "along b": 16.3, "along c": 36.0, "mean": 24.7}, "mean_speed_1e5_m_s": 6.32, "ballistic_conductance_1e15_S_m2": {"(001)": 0.228, "(100)": 0.261, "(010)": 0.384, "(110)": 0.313, "(101)": 0.25, "(011)": 0.341, "(111)": 0.3}}, "LAK": {"rho_lambda_1e-16_ohm_m2": {"along a": 32.8, "along b": 17.3, "along c": 40.8, "mean": 26.6}, "mean_speed_1e5_m_s": 6.33, "ballistic_conductance_1e15_S_m2": {"(001)": 0.205, "(100)": 0.246, "(010)": 0.358, "(110)": 0.293, "(101)": 0.232, "(011)": 0.317, "(111)": 0.28}}, "HSE06": {"rho_lambda_1e-16_ohm_m2": {"along a": 34.4, "along b": 19.0, "along c": 39.2, "mean": 28.0}, "mean_speed_1e5_m_s": 7.42, "ballistic_conductance_1e15_S_m2": {"(001)": 0.206, "(100)": 0.234, "(010)": 0.333, "(110)": 0.275, "(101)": 0.224, "(011)": 0.299, "(111)": 0.266}}, "r²SCAN with spin–orbit coupling": {"rho_lambda_1e-16_ohm_m2": {"along a": 34.0, "along b": 18.7, "along c": 39.0, "mean": 27.6}, "mean_speed_1e5_m_s": 6.39, "ballistic_conductance_1e15_S_m2": {"(001)": 0.206, "(100)": 0.235, "(010)": 0.335, "(110)": 0.28, "(101)": 0.225, "(011)": 0.303, "(111)": 0.269}}}, "at_0_K": {"Hall_coefficient_1e-10_m3_C": {"r²SCAN": {"equal_mean_free_paths": {"field along a": -8.14, "field along b": 15.1, "field along c": -8.44, "mean": -0.497}, "equal_relaxation_times": {"field along a": 3.21, "field along b": 32.7, "field along c": 2.23, "mean": 12.7}}}, "largest_change_of_a_component_with_finer_meshes_and_sheets_in_r²SCAN": {"equal_mean_free_paths": {"1e-10_m3_C": 0.02, "percent_of_the_largest_component": 0.1}, "equal_relaxation_times": {"1e-10_m3_C": 0.033, "percent_of_the_largest_component": 0.1}}}, "copper_calculated_likewise": {"Hall_coefficient_at_295_K_1e-10_m3_C": {"with_the_phonons'_scattering": {"r²SCAN": -0.399, "PBEsol": -0.389, "RPBE": -0.477}, "equal_mean_free_paths": {"r²SCAN": -0.357, "PBEsol": -0.358, "LAK": -0.35, "HSE06": -0.375}, "equal_relaxation_times": {"r²SCAN": -0.452, "PBEsol": -0.453, "LAK": -0.444, "HSE06": -0.472}}, "transverse_magnetoresistance_at_100_T_nm_percent": {"r²SCAN": 0.027, "PBEsol": 0.027, "LAK": 0.027, "HSE06": 0.028}}, "structure_in_r²SCAN": {"conventional_cell": {"lengths_A": [4.7524, 7.3495, 8.2494], "angles_deg": [90.0, 90.0, 90.0]}, "primitive_vectors_A": [[-2.3762, 3.6747, 4.1247], [2.3762, -3.6747, 4.1247], [2.3762, 3.6747, -4.1247]], "fractional_sites": [["Ca", 0.999, 0.999, 0.0], ["Ca", 0.557, 0.057, 0.5], ["Au", 0.5955, 0.3642, 0.2314], ["Au", 0.1328, 0.3642, 0.7686], ["Sn", 0.9887, 0.6956, 0.2931], ["Sn", 0.4025, 0.6956, 0.7069]]}, "notes_on_the_results": {"doubts": ["For a field along at least one axis, the Hall coefficient's sign depends on the scattering.", "In r²SCAN its bands' parts of the mean Hall coefficient for equal paths nearly cancel, so unequal scattering could change even its sign.", "In r²SCAN its ρλ differs 2.2-fold between directions, so a polycrystal's Hall coefficient can lie far from this mean."]}, "run_times": ["r²SCAN relaxation of the crystal, with a search for lower electronic states, in our DFT code (6 atoms): 1,256 s on 32 vCPUs (Intel Xeon).", "r²SCAN Fermi sheets at 295 K, with their orbits in a magnetic field, in our DFT code (6 atoms): 117 s on 16 vCPUs (AMD EPYC).", "r²SCAN Fermi sheets at 0 K, with their orbits in a magnetic field, in our DFT code, 2 runs (6 atoms): 44 to 253 s each on 16 vCPUs (Intel Xeon).", "PBEsol Fermi sheets at 295 K, with their orbits in a magnetic field, in our DFT code (6 atoms): 154 s on 16 vCPUs (Intel Xeon).", "LAK Fermi sheets at 295 K, with their orbits in a magnetic field, in our DFT code (6 atoms): 103 s on 16 vCPUs (Intel Xeon).", "HSE06 Fermi sheets at 295 K, with their orbits in a magnetic field, in our DFT code (6 atoms): 359 s on 16 vCPUs (Intel Xeon).", "r²SCAN with spin–orbit coupling Fermi sheets at 295 K, with their orbits in a magnetic field, in our DFT code (6 atoms): 372 s on 16 vCPUs (Intel Xeon)."]}